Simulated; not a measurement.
{"formula": "Y2Hf2O5Se2", "space_group": "I4/mmm", "property": "orbital make-up of the electronic states", "method": {"name": "r²SCAN, with Löwdin's projections of the states", "program": "our DFT code", "known_error": "In our tests on 61 crystals, our DFT code and VASP agreed within 0.05 eV on a centre and 1 point on a share nine times in ten, but another choice of orbitals often changes a share by 10 to 60% of itself, and typically moves a centre by 0.1 eV, or by 0.3 for an early metal's d and 0.7 for a metal's p."}, "notes": ["Our DFT code projects the states on free atoms' orbitals, made orthogonal by Löwdin's method, and our own script averages over energy, so counts and shares are approximate.", "A shell's centre is the mean energy of the middle 80% of its filled states, over all its element's atoms, and its marks are the means around their 10% and 90% points. Its count includes its share of the bonds, so a formally empty shell has one too.", "What a shell has below the lowest energy that is counted, as in the 2s bands of N, O and F, is left out, so its count can be short.", "Energies are from the valence-band top, and states are counted down to −12 eV. A shell may have gaps between its marks, so its centre is a mean and needn't be a level. Weight in a distant band can pull a mark far out, and the centre too.", "The shares of the highest filled and the lowest empty state are means over any states that are degenerate with them. Those within 0.3 eV can differ, since a flatter band nearby can outweigh that state.", "The rest of the states lies in shells that aren't named, such as most elements' outer s, or in no orbital, as between the atoms. Most metals' empty p shells aren't projected on, so their neighbours' counts and shares take in part of that weight.", "The d shell of Y is wide enough to take in part of the neighbours' states, so its weight in the filled states can be too high.", "These states are calculated without spin–orbit coupling, which would split Hf 5d and Se 4p.", "The remaining notes are on the crystal's structure and ground state.", "The gap in r²SCAN is typically 20 to 30% too narrow, by our tests.", "With spin–orbit coupling a gap in r²SCAN is usually too narrow, so it needn't be nearer the real one than the gap without."], "values": {"filled_shells": {"Y 4d": {"electrons_per_atom": 1.4, "centre_eV": -3.22, "lower_mark_eV": -7.7, "upper_mark_eV": -0.9}, "Hf 5d": {"electrons_per_atom": 1.7, "centre_eV": -5.21, "lower_mark_eV": -6.0, "upper_mark_eV": -3.6}, "O 2p": {"electrons_per_atom": 4.9, "centre_eV": -4.4, "lower_mark_eV": -5.9, "upper_mark_eV": -2.9}, "Se 4p": {"electrons_per_atom": 4.7, "centre_eV": -1.81, "lower_mark_eV": -3.9, "upper_mark_eV": -0.6}}, "shares_within_0.3_eV_of_the_valence_band_top_percent": {"Se 4p": 84, "Y 4d": 7, "O 2p": 4, "the rest": 4}, "shares_within_0.3_eV_of_the_conduction_band_bottom_percent": {"Hf 5d": 52, "Y 4d": 40, "O 2p": 3, "Se 4p": 1, "the rest": 4}, "shares_of_the_highest_filled_state_percent": {"Se 4p": 90, "Y 4d": 5, "O 2p": 3, "the rest": 2}, "shares_of_the_lowest_empty_state_percent": {"Hf 5d": 69, "Y 4d": 30, "the rest": 1}}, "structure": {"cell": {"a": 3.944, "c": 24.362}, "sites": [["Y", "4e", 0, 0, 0.3343], ["Hf", "4e", 0, 0, 0.0796], ["O", "2a", 0, 0, 0], ["O", "8g", 0, 0.5, 0.1031], ["Se", "4e", 0, 0, 0.2065]], "relaxed_in": "r²SCAN", "starting_structure": "a calculated one, made by putting other elements into a structure from the Materials Project or the Crystallography Open Database and relaxing it with the learned potential PET-OMat"}, "ground_state": {"method": "r²SCAN", "program": "our DFT code", "energy_above_hull_meV_per_atom": 35, "magnetic_order": "none"}, "run_times": {"this_property": ["Our DFT code, r²SCAN single point with density of states (11 atoms, 7×7×7 k-mesh, 14×14×14 k-mesh for the density of states): 25 s on 16 vCPUs (AMD EPYC)."]}}